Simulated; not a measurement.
{"formula": "C30H18N6", "space_group": "P-1", "property": "relaxed structure and formation energy", "method": {"name": "r²SCAN+rVV10", "program": "dft", "known_error": "On molecular and organic crystals with hydrogen in our tests, none with a Hubbard U, it put 14 formation energies 0.1 eV per atom below their measured enthalpies, and made volumes 5% too small, on average. Its competing phases and elements may have used any of our builds. Put on one zero, their energies agreed within 0.13 meV per atom in nine of ten, but about one magnetic run in fifty ended in another state."}, "notes": ["The hull is built from a list of measured and predicted phases of these elements, in the same method. Most of those were relaxed by a learned potential and then loosely by DFT, which in a few left the potential's cell as it was.", "The formation energy leaves out zero-point energy, which matters with so much hydrogen.", "The cohesive energy is relative to free atoms, and not to free molecules.", "An organic compound can lie far above the hull and still keep, since its bonds change only over high barriers.", "The groups are judged by their atoms' distances, and leave out bonds to metals.", "A label such as C1 counts that element's sites, in the structure's order.", "The formation energy is relative to graphite, H₂ molecules and N₂ molecules.", "Our list of phases has no other structure of this formula, so none was compared.", "In a crystal of molecules, the gap in r²SCAN+rVV10 was typically 35 to 45% narrower than by G₀W₀ in our tests."], "values": {"formation_energy_eV_per_atom": 0.116, "energy_above_hull_meV_per_atom": 278, "cohesive_energy_eV_per_atom": 5.48, "band_gap_eV": 2.22, "gap_is_direct": true, "least_direct_gap_eV": 2.22, "density_g_per_cm3": 1.45, "volume_Å3_per_atom": 9.79, "magnetic_order": "none", "covalent_groups_of_non_metals_per_formula_unit": {"C18H10N4": 1, "C12H8N2": 1}, "dimensions_of_bonding": 0, "is_polar": false, "nearest_neighbours_Å": {"C–H": 1.08, "C–N": 1.15, "C–C": 1.37}, "neighbours": {"C1, C4, C6, C7, C9, C10, C13 and C14": "1 H at 1.08 to 1.09 Å and 2 C at 1.37 to 1.42 Å (C–C–C 120 to 122°)", "C2 and C5": "3 C at 1.39 to 1.52 Å", "C3 and C12": "1 N at 1.15 Å and 1 C at 1.46 Å (N–C–C 178°)", "C8": "1 H at 1.10 Å and 3 C (2 at 1.46 and 1 at 1.52 Å)", "C11 and C15": "1 N at 1.34 Å and 2 C at 1.42 to 1.44 Å", "H1, H2, H3, H4, H5, H6, H7, H8 and H9": "1 C at 1.08 to 1.10 Å", "N1 and N3": "1 C at 1.15 Å", "N2": "2 C at 1.34 Å (117° apart)"}, "lowest_mixture_of_other_formulas": [{"formula": "C", "share_of_atoms": 0.556}, {"formula": "NH3", "space_group": "P2_13", "share_of_atoms": 0.444, "formation_energy_eV_per_atom": -0.365, "structure_is_from": "the Materials Project"}], "energy_above_that_mixture_meV_per_atom": 278}, "structure": {"cell": {"a": 6.981, "b": 6.957, "c": 12.441, "alpha": 77.36, "beta": 90.16, "gamma": 64.48}, "sites": [["C", "2i", 0.0167, 0.4942, 0.249], ["C", "2i", 0.0336, 0.5096, 0.9436], ["C", "2i", 0.0461, 0.7084, 0.5268], ["C", "2i", 0.0778, 0.5121, 0.1432], ["C", "2i", 0.1588, 0.5473, 0.7286], ["C", "2i", 0.2102, 0.5504, 0.919], ["C", "2i", 0.2118, 0.9465, 0.1419], ["C", "2i", 0.2248, 0.5585, 0.6116], ["C", "2i", 0.2448, 0.9431, 0.2509], ["C", "2i", 0.2727, 0.5689, 0.813], ["C", "2i", 0.3568, 0.9727, 0.0668], ["C", "2i", 0.4026, 0.6152, 0.5952], ["C", "2i", 0.4215, 0.9684, 0.2905], ["C", "2i", 0.4356, 0.006, 0.7793], ["C", "2i", 0.4635, 0.0018, 0.8931], ["H", "2i", 0.1079, 0.5096, 0.3144], ["H", "2i", 0.0731, 0.9355, 0.1097], ["H", "2i", 0.1328, 0.9249, 0.3077], ["H", "2i", 0.2157, 0.5433, 0.1292], ["H", "2i", 0.279, 0.3948, 0.5948], ["H", "2i", 0.2998, 0.5738, 0.9818], ["H", "2i", 0.2983, 0.99, 0.7498], ["H", "2i", 0.4094, 0.602, 0.7967], ["H", "2i", 0.4416, 0.9705, 0.3767], ["N", "2i", 0.0949, 0.178, 0.5405], ["N", "2i", 0.3231, 0.9749, 0.9605], ["N", "2i", 0.4538, 0.3452, 0.4181]], "relaxed_in": "r²SCAN+rVV10", "before_relaxation": {"source": "a measured one from the Crystallography Open Database", "space_group": "P-1", "cell": {"a": 7.073, "b": 7.338, "c": 12.674, "alpha": 74.47, "beta": 89.58, "gamma": 65.92}, "sites": [["C", "2i", 0.0136, 0.4966, 0.2441], ["C", "2i", 0.0331, 0.5089, 0.9437], ["C", "2i", 0.0505, 0.7042, 0.5287], ["C", "2i", 0.0737, 0.5136, 0.1393], ["C", "2i", 0.1571, 0.544, 0.7309], ["C", "2i", 0.2058, 0.5479, 0.9168], ["C", "2i", 0.2191, 0.9479, 0.145], ["C", "2i", 0.2228, 0.5564, 0.6149], ["C", "2i", 0.2528, 0.9467, 0.2496], ["C", "2i", 0.268, 0.5644, 0.8118], ["C", "2i", 0.3606, 0.9728, 0.0683], ["C", "2i", 0.4024, 0.6065, 0.5975], ["C", "2i", 0.4252, 0.9724, 0.2855], ["C", "2i", 0.4361, 0.0039, 0.7838], ["C", "2i", 0.4641, 0.0005, 0.8957], ["H", "2i", 0.0914, 0.5132, 0.2997], ["H", "2i", 0.0991, 0.9319, 0.1221], ["H", "2i", 0.1569, 0.9279, 0.3008], ["H", "2i", 0.1936, 0.542, 0.1237], ["H", "2i", 0.2625, 0.4208, 0.6052], ["H", "2i", 0.2846, 0.564, 0.9722], ["H", "2i", 0.3175, 0.9892, 0.7578], ["H", "2i", 0.3893, 0.5901, 0.7958], ["H", "2i", 0.4444, 0.973, 0.3603], ["N", "2i", 0.0821, 0.1856, 0.5387], ["N", "2i", 0.3256, 0.9733, 0.9641], ["N", "2i", 0.4555, 0.3581, 0.4167]]}}, "measured": ["Measured at an unlisted temperature: a = 7.073 Å, b = 7.338 Å, c = 12.674 Å, α = 74.47°, β = 89.58° and γ = 65.92° (Nishimura et al., Journal of Materials Chemistry, 2002; COD 7204295). The relaxed volume is 8.0% smaller. In the measured cell, the relaxed fractional coordinates put every atom but H within 0.10 Å of its measured place, and every H within 0.25 Å. A measured place of H is often rough, above all where it was found with X-rays, which hardly see H and put it too near the atom that it is bonded to."], "notes_on_the_results": {"notes": ["DFT reaches this structure both by itself and after a learned potential has taken the relaxation's first steps. No distortion of lower symmetry was looked for, except any that an order of spins or orbitals brings, so the crystal may be unstable against one.", "Its volume ends 8% smaller than in the measured structure from which it began. The calculation leaves out thermal and zero-point expansion.", "The strongest bonds, judged by their lengths, form separate C₁₈H₁₀N₄ and C₁₂H₈N₂ groups, and the shortest contact between those is H–H at 2.39 Å. Between atoms other than H it is C–N at 3.12 Å.", "No moments survive from a start with parallel spins.", "The band gap is direct, at the zone-boundary point k = (0, 0, 0.5). The valence bands are as high at Γ, to within 0.01 eV. Here k is in the reciprocal axes of the conventional cell."]}, "run_times": {"relaxation_and_ground_state": ["The learned potential PET-MAD, first guess at the structure, which DFT may not use (54 atoms): 38 s on 4 vCPUs (AMD EPYC).", "r²SCAN+rVV10 single point, 2 runs (54 atoms, 18 k-points, spin-polarised): 11 to 17 s each on 16 vCPUs (Intel Xeon).", "r²SCAN+rVV10 relaxation, 5 runs (54 atoms): from 12 s (24 k-points, 2 steps) to 36 s (90 k-points, 2 steps) on 16 vCPUs (Intel Xeon), summing to 1.7 min.", "r²SCAN+rVV10 single point with band energies, 2 runs (54 atoms, 24 k-points): 20 s (bands at 45 k-points) and 35 s (bands at 89 k-points) on 16 vCPUs (Intel Xeon).", "Together these used 52 vCPU-minutes."]}}